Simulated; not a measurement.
{"formula": "C12H9GdN2O8", "space_group": "Cc", "property": "refractive index and optical absorption", "method": {"name": "r²SCAN+rVV10 by independent particles, moved to HSE06's gap, without excitons, local fields, phonons or spin–orbit coupling", "program": "dft", "known_error": "We have no test on magnets, and in our tests on 54 other crystals with direct gaps over 1.2 eV, it missed the refractive index measured below the gap by 3% on average."}, "notes": ["In a magnet one shift for all transitions is crude, and those within an ion's own shell, which colour many such crystals, are missing. Local fields would lower the index and the absorption most for light polarised perpendicular to its layers. In our tests on four layered semiconductors, that index less the one within the layers was 0.2 to 0.6 too high, so a large birefringence may be half the real one, and a small one many times too small or of the wrong sign. r²SCAN+rVV10 misplaces the f levels of Gd, so the transitions from or to them are unreliable.", "The onsets share the error of HSE06's gap. In our tests on 150 semiconductors to which it gave 1 to 4 eV, HSE06 missed the measured gap by 0.3 eV on average, and was up to about 1 eV too narrow in ionic ones.", "Coordinates of k are in the reciprocal axes of the conventional cell.", "The remaining notes are on the crystal's structure and ground state.", "The gap in r²SCAN+rVV10 is typically 20 to 30% too narrow, by our tests.", "r²SCAN+rVV10 can choose the wrong magnetic order, or give one to a crystal that really has none."], "caution": "The crystal's structure or ground state is in some doubt; see the notes after the results.", "values": {"refractive_index_at_long_wavelengths": 1.87, "electronic_permittivity": 3.48, "refractive_index_at_589_nm": 1.97, "refractive_index_at_589_nm_by_polarisation": {"at 18° from c": 1.62, "at 11° from a": 2.07, "along b": 2.18}, "birefringence_at_long_wavelengths": 0.432, "birefringence_at_589_nm": 0.559, "abbe_number": 8.8, "onset_of_direct_absorption_at_1_per_μm_eV": 3.14, "onset_above_band_gap_eV": 0.0, "onset_of_direct_absorption_at_10_per_μm_eV": 3.17, "direct_absorption_at_589_nm_per_μm": 0, "efficiency_of_an_ideal_solar_cell_0.5_μm_thick_by_direct_absorption_percent": 3.2}, "structure": {"cell": {"a": 17.571, "b": 10.232, "c": 7.278, "beta": 97.23}, "sites": [["N", "4a", 0, 0.0906, 0], ["N", "4a", 0.0276, 0.3217, 0.8662], ["H", "4a", 0.1172, 0.2152, 0.4132], ["H", "4a", 0.1102, 0.4042, 0.2329], ["H", "4a", 0.2054, 0.0943, 0.8815], ["H", "4a", 0.2281, 0.4547, 0.8023], ["H", "4a", 0.2386, 0.1379, 0.3235], ["H", "4a", 0.2594, 0.2243, 0.1585], ["H", "4a", 0.2823, 0.1988, 0.739], ["H", "4a", 0.3355, 0.0784, 0.7273], ["H", "4a", 0.488, 0.2645, 0.0255], ["Gd", "4a", 0.3944, 0.2397, 0.4553], ["C", "4a", 0.0131, 0.1415, 0.5025], ["C", "4a", 0.0361, 0.4449, 0.8118], ["C", "4a", 0.0691, 0.1057, 0.9421], ["C", "4a", 0.0837, 0.1301, 0.441], ["C", "4a", 0.0884, 0.2419, 0.8962], ["C", "4a", 0.107, 0.4965, 0.7826], ["C", "4a", 0.1139, 0.0065, 0.4123], ["C", "4a", 0.1639, 0.2898, 0.8805], ["C", "4a", 0.1711, 0.4191, 0.8189], ["C", "4a", 0.399, 0.4684, 0.1139], ["C", "4a", 0.465, 0.0241, 0.7798], ["C", "4a", 0.4734, 0.472, 0.0345], ["O", "4a", 0.1811, -0.0001, 0.3487], ["O", "4a", 0.2256, 0.2186, 0.9227], ["O", "4a", 0.2682, 0.2142, 0.2935], ["O", "4a", 0.3077, 0.1472, 0.6511], ["O", "4a", 0.36, 0.4279, 0.6096], ["O", "4a", 0.3808, 0.3626, 0.185], ["O", "4a", 0.4035, 0.0267, 0.3243], ["O", "4a", 0.4688, 0.1355, 0.7096]], "relaxed_in": "r²SCAN+rVV10", "starting_structure": "a measured one from the Crystallography Open Database"}, "ground_state": {"method": "r²SCAN+rVV10", "program": "dft", "energy_above_hull_meV_per_atom": 171, "magnetic_order": "ferromagnetic", "kind_of_order_is_decided_in_this_method": false}, "notes_on_the_results": {"notes": ["Every transition is moved up by 0.72 eV, which makes the least direct gap 3.14 eV, as in HSE06. That is also its band gap.", "The transition across r²SCAN+rVV10's least direct gap, at the zone-boundary point k = (0.5, 0.5, 0), is allowed: its Kane energy 2|p|²/m is 1.63 eV, as a mean over polarisations. That is summed over the 2 transitions within about 0.03 eV of the lowest.", "Some polarisation reaches 1 per μm at 3.14 eV, and at 3.35 eV all of them do, a spread of 0.21 eV. The first polarisation lies along b and the last at 28° from a, 90° apart.", "Up to 10 eV, the mean ε₂, smoothed by 0.1 eV, has 6 peaks, of which the lowest in energy and the most prominent are 3.9 at 3.5 eV, 2.9 at 4.1 eV, 3.3 at 5.0 eV and 2.4 at 5.8 eV.", "Sunlight (AM1.5G) offers 1.2 mA/cm² above the band gap of 3.14 eV, of which a film 500 nm thick on a mirror, with no reflection at its front, absorbs 1.2. With only the radiative loss of a perfect absorber with that gap, a film's efficiency would be 3.2%.", "The remaining notes are on the crystal's structure and ground state.", "The magnetic order is undecided, since the lowest states are too close to rank with confidence."]}, "run_times": {"this_property": ["HSE06 single point with band energies (64 atoms, 12 k-points, bands at 3 k-points, spin-polarised): 94 s on 32 vCPUs (AMD EPYC).", "r²SCAN+rVV10 single point with independent-particle optics (64 atoms, 60 k-points, 320 bands, k·p interpolation between the k-points, spin-polarised): 4.3 min on 16 vCPUs (AMD EPYC).", "r²SCAN+rVV10 single point with independent-particle optics (64 atoms, 60 k-points, 1 k-point for the optics, 107 empty bands, spin-polarised): 4.0 min on 16 vCPUs (AMD EPYC).", "Together these used 3.0 vCPU-hours."]}}